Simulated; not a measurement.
{"formula": "La2O2Te", "space_group": "P6_3/mmc", "property": "lattice thermal conductivity", "of": {"temperature_K": 300}, "method": {"name": "the phonons' Boltzmann equation with three-phonon, four-phonon and isotope scattering, and wave-like tunnelling between branches, on forces from r²SCAN", "program": "The DFT code, phono3py 4.13 and FourPhonon 1.3, with our own scripts for the force constants", "known_error": "In our test of r²SCAN near 300 K on 44 crystals that are bonded in three dimensions, it lay typically 13% above single crystals' measured values and 50% above polycrystals', and one in ten was off by a factor of 2."}, "notes": ["The crystal is taken as perfectly ordered, and any mixing of its elements on one kind of site, as in a solid solution, would usually lower the conductivity, and greatly if their masses differ widely.", "The conductivity is a mean over directions, for the perfect lattice as it is at 0 K, whether or not that survives to this temperature.", "The force constants were fitted to the forces in 68 randomly displaced supercells, with Born charges found by perturbation theory with r²SCAN.", "The strongest bonds set the cubic forces' share, which says little of a loosely held atom.", "The carriers' medians are weighted by the heat that each mode carries, and that of the free path needn't be the product of the other two. These medians follow whichever modes still carry the heat, so more scattering can raise them.", "Branches are counted from the lowest at each wavevector.", "The phonons' mesh has 1,125 wavevectors, and a listed mode's share of the heat is that of all its equivalent wavevectors together. The modes nearest Γ also stand for the longer waves that the mesh misses, so their shares, and those of the lowest frequencies, depend on the mesh.", "Tunnelling between branches is in the conductivity, and is left out of the shares of the heat and of the medians.", "Wavevectors q are in the reciprocal axes of the conventional cell.", "The values leave out spin–orbit coupling.", "The remaining notes are on the crystal's structure and ground state.", "The gap in r²SCAN is typically 20 to 30% too narrow, by our tests.", "With spin–orbit coupling a gap in r²SCAN is usually too narrow, so it needn't be nearer the real one than the gap without."], "caution": "Some of these results are doubtful; see the notes after them.", "values": {"conductivity_W_per_m_K": 7.2, "conductivity_by_axis_W_per_m_K": {"a": 7.3, "b": 7.3, "c": 7.2}, "isotopically_pure_conductivity_W_per_m_K": 7.3, "conductivity_in_100_nm_grains_W_per_m_K": 4.6, "frequency_below_which_heat_is_carried_in_100_nm_grains_cm-1": {"50%": 74, "90%": 122}, "percent_of_heat_by_the_lowest_three_branches_in_100_nm_grains": 45, "lattice_thermal_diffusivity_mm2_per_s": 4.4, "isochoric_heat_capacity_MJ_per_m3_K": 1.66, "heat_carriers": {"median_free_path_nm": 39, "median_speed_km_per_s": 2.3, "median_lifetime_ps": 15, "percent_of_heat_capacity_that_carries_half_the_heat": 2.1}, "frequency_below_which_heat_is_carried_cm-1": {"50%": 60, "90%": 108}, "percent_of_heat_by_frequency_cm-1": {"0 to 20": 11, "20 to 40": 20, "40 to 60": 19, "60 to 80": 18, "80 to 100": 18, "100 to 120": 6, "120 to 140": 3, "over 140": 5}, "percent_of_heat_by_branch": {"1": 22, "2": 16, "3": 18, "4": 8, "5": 10, "6": 5, "7 to 30": 21}, "modes_that_carry_the_most_heat": [{"branch": 3, "at": "q = (1/15, 0, 0)", "equivalent_wavevectors": 6, "frequency_cm-1": 28, "speed_km_per_s": 4.4, "lifetime_ps": 81, "percent_of_heat": 4.3}, {"branch": 1, "at": "q = (1/15, 0, 0)", "equivalent_wavevectors": 6, "frequency_cm-1": 15, "speed_km_per_s": 2.3, "lifetime_ps": 270, "percent_of_heat": 4.1}, {"branch": 2, "at": "q = (1/15, 0, 1/5)", "equivalent_wavevectors": 12, "frequency_cm-1": 20, "speed_km_per_s": 2.6, "lifetime_ps": 110, "percent_of_heat": 3.3}, {"branch": 3, "at": "q = (1/15, 0, 1/5)", "equivalent_wavevectors": 12, "frequency_cm-1": 36, "speed_km_per_s": 4.7, "lifetime_ps": 30, "percent_of_heat": 2.9}, {"branch": 1, "at": "q = (1/15, 0, 1/5)", "equivalent_wavevectors": 12, "frequency_cm-1": 19, "speed_km_per_s": 2.5, "lifetime_ps": 77, "percent_of_heat": 2.2}, {"branch": 3, "at": "q = (0, 0, 1/5)", "equivalent_wavevectors": 2, "frequency_cm-1": 22, "speed_km_per_s": 5.1, "lifetime_ps": 110, "percent_of_heat": 1.9}, {"branch": 5, "at": "q = (1/15, 0, 2/5)", "equivalent_wavevectors": 12, "frequency_cm-1": 53, "speed_km_per_s": 4.7, "lifetime_ps": 22, "percent_of_heat": 1.6}, {"branch": 3, "at": "q = (1/15, 1/15, 1/5)", "equivalent_wavevectors": 12, "frequency_cm-1": 53, "speed_km_per_s": 4.1, "lifetime_ps": 20, "percent_of_heat": 1.2}], "heat_capacity_weighted_anharmonic_linewidth_percent_of_frequency": 2.3, "cubic_forces_at_classical_thermal_displacements_percent_of_harmonic": 15, "four_phonon_percent_of_heat_carrying_phonons_scattering": 5, "tunnelling_percent_of_conductivity": 2}, "structure": {"cell": {"a": 4.151, "c": 15.225}, "sites": [["La", "4f", "1/3", "2/3", 0.0985], ["O", "4f", "1/3", "2/3", 0.5585], ["Te", "2b", 0, 0, 0.25]], "relaxed_in": "r²SCAN", "starting_structure": "a guess, made by putting other elements into another crystal's structure, and relaxing or resizing it with learned potentials"}, "ground_state": {"method": "r²SCAN", "program": "dft", "energy_above_hull_meV_per_atom": 115, "magnetic_order": "none"}, "notes_on_the_results": {"notes": ["The conductivity would be 6% higher without four-phonon scattering, and 1% lower in the relaxation-time approximation.", "Our own correction for the longest sound waves, which phono3py's mesh samples poorly, gives 9% of the conductivity.", "The grains' walls are taken to scatter every phonon. The conductivity in grains includes 0.18 W/(m K) of tunnelling, which was calculated again with the walls' scattering added to the modes' widths.", "By the fitted force constants, the lowest optical mode at Γ is 55 cm⁻¹, moving the atoms mostly perpendicular to c, with 92% of its kinetic energy on La; and the lowest mode of the waves that double the cell, at A, is 31 cm⁻¹, moving the atoms mostly perpendicular to c, with 66% of its kinetic energy on La and 28% on Te. Under 40 cm⁻¹ the fit can be off by tens of cm⁻¹, and can hide a weak instability. A mode can be low because its atoms are heavy, so these shares needn't show which atom is held most loosely.", "A separate calculation of its harmonic spectrum, by frozen waves, found no imaginary mode at its own wavevectors.", "The remaining notes are on the crystal's structure and ground state.", "The crystal lies 115 meV per atom above another structure of this formula, a measured one (COD 1522145) in space group I4/mmm."]}, "run_times": {"this_property": ["Drawing of randomly displaced supercells: 1 s on 4 vCPUs (AMD EPYC).", "r²SCAN single point, 44 runs: from 10 s (50 atoms, 6 k-points) to 52 s (50 atoms, 24 k-points) on 16 vCPUs, summing to 15 min.", "r²SCAN single point, 28 runs: from 34 s (30 atoms, 9 k-points) to 53 s (40 atoms, 6 k-points) on 4 vCPUs (Intel Xeon), summing to 21 min.", "r²SCAN DFPT permittivity and Born charges with their ground state (10 atoms, 128 k-points, further k-points of its own for the field's response): 37 s on 16 vCPUs (Intel Xeon).", "phono3py and FourPhonon, phonon Boltzmann transport with three-phonon scattering and randomly sampled four-phonon processes, after a fit of force constants to given forces (10 atoms, 1,125 three-phonon q-points): 2.8 min on 16 vCPUs (Intel Xeon).", "Together these used 6.2 vCPU-hours."]}}